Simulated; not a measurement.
{"formula": "Ba5SrO6", "space_group": "C2/m", "property": "barrier to an ion's migration", "of": {"ion": "O", "charge": -2, "mechanism": "vacancy", "path": "the easiest"}, "method": {"name": "HSE06 in a supercell, on paths from nudged elastic bands in the learned potential PET-MAD", "program": "The DFT code, with UPET 0.3.1 and ASE 3.30 for the paths", "known_error": "In our tests on 21 barriers of charged defects in insulators, nearly all of them vacancies, HSE06 missed the measured one by 0.16 eV on average and was too low in 17, where r²SCAN missed by 0.13 eV."}, "notes": ["The barrier is the least energy, above the lowest form of one isolated vacancy, at which the hops that were found join into an endless path. The energy to make the vacancy, its binding to other defects, and zero-point motion are left out.", "The supercell has 60 atoms and repeats every 11.0 Å, with the crystal's lattice held. The vacancy is made by removing O²⁻, against a uniform background charge, so no polaron goes with it. The lattice is r²SCAN's, and HSE06's own could give another barrier. The potential has no notion of charge, so its own energies may be those of another charge.", "The potential's own figures come from structures that the learned potential PET-MAD relaxed and DFT didn't. The potential was trained on r²SCAN, and has no notion of charge.", "HSE06 samples the supercell's whole zone with one special k-point.", "The limiting hop is that of DFT's path, and needn't be the one that sets the potential's own barrier.", "An element's sites are numbered in the order in which the structure lists them.", "The search follows a limited number of forms and hops, and can miss a lower path.", "Fixed settings of the search for hops, unless a run says otherwise: BFGS relaxes the defect's forms to 0.015 eV/Å or for 150 steps, whichever comes first. Each hop is first relaxed halfway along, in up to 5 of the roomiest ways past the atoms in between. Only hops that may bear on a barrier, and a few more, get a band, by one of those ways. Another way gets one only if its middle lies below that band's top, so a lower way can be missed. A band starts with 5 to 9 images between its ends, and has springs of 1 eV/Å² and the improved tangent. FIRE moves it to 0.3 eV/Å or for 25 steps, and then, with its top image climbing and looser limits for the others, to 0.04 eV/Å or for 80 steps. A band that passes a resting place is split there. A top image that hasn't settled is then moved on its own, by BFGS. A hop is given up if its ends relax to other places, if over 0.12 eV/Å is left on its top image, or if an atom jumps over 2.2 Å between images. In a larger cell BFGS relaxes each form and saddle to 0.01 eV/Å or for 110 steps, with a saddle kept from moving along its unstable mode, or along its band if none is found. It counts as lost there if its fastest atom's distance to one of its 4 nearest neighbours changes by over 0.3 Å. Any band still running 120 minutes into the search is stopped, and so is any relaxation at 180 minutes.", "Fixed settings of the denser bands in PET-MAD: up to 12 hops that still have no saddle, and may decide the easiest path or the barrier that was asked for, get such bands from two starts, and keep the lower. Those have 7 to 35 images between their ends, whatever number the run has set, and springs of 5 eV/Å². FIRE moves them whole for up to 250 steps, and only then do their top images climb, by BFGS. They are given up 220 minutes into the search, and in this potential the search's other two limits on time are 180 minutes longer than usual.", "Fixed settings of DFT's correction of a hop: it takes up to 10 quasi-Newton steps, which start from the potential's force constants and move no atom over 0.2 Å. They end once the next is predicted to change the energy by under 0.02 eV, or 0.06 after the last that is allowed, and that change is added. A saddle whose first forces reach 0.15 eV/Å (rms) is also tested by a step off it, if any step is left. HSE06 takes its own such steps after the semilocal functional's, from that one's geometry and force constants wherever it has settled the cell.", "The remaining notes are on the crystal's structure and ground state.", "The gap in r²SCAN is typically 20 to 30% too narrow, by our tests."], "caution": "Some of these results are doubtful; see the notes after them.", "values": {"barrier_eV": 0.87, "path_crosses_the_crystal": "along b", "hops_calculated_in_DFT": [{"between": "O2 and O2", "length_Å": 3.99, "saddle_above_the_lowest_form_eV": 0.81}, {"between": "O2 and O1", "length_Å": 3.77, "saddle_above_the_lowest_form_eV": 0.87}, {"between": "O2 and O1", "length_Å": 3.73, "direction": "in the ab plane", "saddle_above_the_lowest_form_eV": 0.88}, {"between": "O2 and O1", "length_Å": 3.91, "saddle_above_the_lowest_form_eV": 0.93}, {"between": "O2 and O2", "length_Å": 3.73, "direction": "along b", "saddle_above_the_lowest_form_eV": 0.94}, {"between": "O2 and O2", "length_Å": 3.96, "direction": "in the ab plane", "saddle_above_the_lowest_form_eV": 0.96}, {"between": "O2 and O2", "length_Å": 3.76, "direction": "along [101]", "saddle_above_the_lowest_form_eV": 0.97}, {"between": "O2 and O2", "length_Å": 3.99, "direction": "along [101]", "saddle_above_the_lowest_form_eV": 0.99}, {"between": "O2 and O1", "length_Å": 3.95, "direction": "in the ab plane", "saddle_above_the_lowest_form_eV": 1.04}, {"between": "O2 and O1", "length_Å": 3.96, "direction": "along b", "saddle_above_the_lowest_form_eV": 1.16}], "energy_above_the_lowest_form_eV": {"O2": 0.0, "O1": 0.04}, "neighbours_of_the_moving_ion": {"at_the_limiting_saddle": "1 Sr at 2.31 Å and 1 Ba at 2.40 Å", "nearest_other_atom_there": "Ba at 2.83 Å", "nearest_Sr_there_had_they_not_moved": "1.94 Å", "nearest_Sr_when_it_is_on_its_lattice_site": "1 at 2.65 Å"}, "by_the_learned_potential_alone": {"barrier_without_size_correction_eV": 1.09, "energies_along_the_limiting_hop_without_size_correction_eV": [0.0, 0.2, 0.61, 0.97, 1.11, 1.01, 0.67, 0.25, 0.05], "limiting_hop_bows_by_Å": 0.5}}, "structure": {"cell": {"a": 6.717, "b": 11.636, "c": 6.706, "beta": 109.49}, "sites": [["Ba", "2a", 0, 0, 0], ["Ba", "4g", 0, 0.3355, 0], ["Ba", "4h", 0, 0.1672, 0.5], ["Sr", "2d", 0, 0.5, 0.5], ["O", "4i", 0.2611, 0, 0.7452], ["O", "8j", 0.2415, 0.3398, 0.7439]], "relaxed_in": "r²SCAN", "starting_structure": "a calculated one from the Alexandria database"}, "ground_state": {"method": "r²SCAN", "program": "dft", "energy_above_hull_meV_per_atom": 13, "magnetic_order": "none"}, "notes_on_the_results": {"notes": ["As the potential relaxes it in this supercell, without DFT, the vacancy is lowest at O2. It is 0.05 eV higher at O1.", "The barrier isn't corrected for the strain between the defect and its periodic copies, which is often worth 0.1 eV. The potential's correction, from a cell of 300 atoms (17.8 Å), wasn't applied, since the potential misses HSE06's energy for a form or saddle here by over 0.2 eV. With the larger cell's energies, the potential's own barrier would go from 1.09 to 1.01 eV. No elastic band was run there, and its forms and saddles were only relaxed again, so one of them may have turned into another. By a sum over point charges, the charge's interaction with its copies makes the barrier too high by about 0.6 eV divided by the static permittivity, which wasn't calculated.", "For comparison, r²SCAN by the DFT code puts the limiting saddle 0.89 eV above the same form of the vacancy, in the same supercell, where HSE06 has 0.87.", "On the vacancy and the saddle as r²SCAN had relaxed them, HSE06 found forces of 0.06 and 0.05 eV/Å (rms), for which the change from relaxing, under 0.02 eV, was only estimated.", "Of 21 candidate hops, the potential has a finished band for 13. With no correction for the cell's size, it has the limiting hop's top at 1.11 eV. The lowest hops that this calculation left to the potential are one from O2 to O2, of 3.92 Å, with its top at 1.43 eV; one from O1 to O1, of 3.83 Å along [101], at 1.57 eV; one from O1 to O1, of 3.93 Å along [101], at 1.75 eV. Those with no finished band include one from O2 to O1, of 5.56 Å, whose roughly relaxed middle lies at 3.77 eV.", "HSE06's barrier was sought only for the easiest path. In the semilocal functional, the easiest path takes 0.89 eV, and joining hops into one network in all three directions takes 0.99 eV, by a calculation that rests partly on structures which only the potential relaxed.", "In the supercell the potential has 1.23 eV for the saddle that limits its own easiest path, and on the same structures, with no atom moved, a second potential, PET-OMat, has 1.45 eV."]}, "run_times": {"this_property": ["HSE06 single point, 14 runs: from 15 s (12 atoms, 3×3×3 k-mesh) to 92 s (59 atoms, 1 k-point, charged cell) on 16 vCPUs (Intel Xeon), summing to 15 min.", "r²SCAN single point (12 atoms, 3×3×3 k-mesh): 3 s on 4 vCPUs (AMD EPYC 9R45).", "The learned potential PET-MAD, relaxations and nudged elastic bands for a vacancy's hops, then single points of the smaller cell in PET-OMat (59 atoms, at least 13 paths, minima and saddles relaxed again with 299 atoms): 6.5 min on 16 vCPUs (AMD EPYC).", "The learned potential PET-MAD, finite-difference Hessian to precondition DFT's steps, 12 runs (59 atoms): 36 to 65 s each on 4 vCPUs (AMD EPYC), summing to 9.7 min.", "r²SCAN single point, 24 runs (59 atoms, 1 k-point, charged cell): 18 to 61 s each on 4 vCPUs (Intel Xeon), summing to 14 min.", "Together these used 7.3 vCPU-hours."]}}